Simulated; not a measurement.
{"formula": "Ca3Ga3TaSi2O14", "space_group": "P321", "property": "the electronic and static permittivities, Born charges and optical vibrations at Γ", "method": {"name": "the dielectric response, starting from the crystal as relaxed in PBEsol", "program": "our DFT code", "run_in": "PBEsol", "as_run": ["Our DFT code calculated the response to a field and the vibrations at Γ by perturbation theory in PBEsol, for the relaxed crystal."], "by_quantity": ["birefringence: PBEsol, of the electrons alone, at long wavelengths; in size", "refractive index: PBEsol, of the electrons alone, at long wavelengths"], "in_general": "Perturbation theory gives the electronic permittivity and, except in most magnets, the Born charges. Where it can't take the ground state's functional, another stands in. Harmonic vibrations give the ions' part. Against measurements, r²SCAN's electronic permittivity was typically 5% off (HSE06's 2%), at worst 31% high or 66% low, and the top frequency 3%. Across 120 crystals, r²SCAN's static permittivity was typically 4% off below 20, and 21% above. Our DFT code gives the electrons' response and force constants. A repeat uses VASP. Our own scripts take slopes where runs give only forces or Berry phases, impose symmetry and sum rules, find the modes, and apply Gonze and Lee's formulas."}, "notes": ["Our DFT code calculated the response to a field and the vibrations at Γ by perturbation theory in PBEsol, for the relaxed crystal."], "caution": "Some of these results are doubtful; see the notes after them.", "values": {"electronic_permittivity": 3.55, "static_permittivity": null, "refractive_index": 1.885, "birefringence": 0.083, "lowest_optical_vibration_at_Γ_in_cm⁻¹": 39, "highest_vibration_at_Γ_without_the_longitudinal_shift_in_cm⁻¹": 974, "highest_vibration_at_Γ_with_the_longitudinal_shift_in_cm⁻¹": 1012}, "structure": {"cell": {"a": 8.085, "c": 4.972}, "sites": [["Ca", "3e", 0.4234, 0, 0], ["Ga", "3f", 0.7461, 0, 0.5], ["Ta", "1a", 0, 0, 0], ["Si", "2d", "1/3", "2/3", 0.5512], ["O", "2d", "1/3", "2/3", 0.2286], ["O", "6g", 0.082, 0.2253, 0.2364], ["O", "6g", 0.1541, 0.6782, 0.6934]], "relaxed_in": "PBEsol", "starting_structure": "a measured one from the Crystallography Open Database"}, "notes_on_the_results": {"notes": ["Electronic permittivity ε∞, with the ions held: 3.45 in the plane of a and b and 3.76 along c, with a mean of 3.55. Well below the gap and above the vibrations, the mean gives a refractive index of 1.885, and the birefringence is 0.083, with the higher index for a field along c.", "Born charges in e, as means over directions, with their range over an element's sites: Ca +2.52, Ga +2.99, Ta +5.71, Si +3.07, O −2.18 to −1.80.", "The static permittivity is too unsure to count as a result. It rests on a polar vibration so soft, at 39 cm⁻¹, that a small error in the forces would change it by more than a fifth. As calculated, the static permittivity would be 27.3 in the plane of a and b and 44.2 along c, with a mean of 32.9. The polar vibrations' mean frequency, weighted by what each adds and taken over inverse squares, is only roughly 54 cm⁻¹.", "Optical vibrations at Γ, without the longitudinal shift, run from 39 to 974 cm⁻¹, and number 66. The lowest one's kinetic energy is 76% O and 19% Ca, and the highest one's 57% O and 43% Si. With the field that a long polar wave brings, the highest frequency in any direction is 1012 cm⁻¹."], "on_the_method": {"caveats": ["The static permittivity is too unsure to count as a result. It rests on a polar vibration so soft, at 39 cm⁻¹, that a small error in the forces would change it by more than a fifth."]}}, "run_times": {"this_calculation": ["Our DFT code, PBEsol DFPT Γ-point phonons, permittivity and Born charges with their ground state (23 atoms, 36 k-points, 6×6×6 k-mesh for the field's response in a reduced basis): 8.3 min on 16 vCPUs (Intel Xeon)."]}}